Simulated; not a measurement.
{"formula": "Hf6Ge2B", "space_group": "P-62m", "property": "relaxed structure and formation energy", "method": {"name": "r²SCAN", "program": "dft", "known_error": "On alloys and other crystals with few anions or none in our tests, it missed measured formation enthalpies by 0.05 eV per atom and volumes by 1.5% on average. Its competing phases and elements may have used any of our builds. Put on one zero, their energies agreed within 0.13 meV per atom in nine of ten, but about one magnetic run in fifty ended in another state."}, "notes": ["A learned potential took the relaxation's first steps, and DFT finished it. No distortion of lower symmetry was looked for, except any that an order of spins or orbitals brings, so the crystal may be unstable against one.", "The values with spin–orbit coupling rest on a further run, with no atom moved. All the others leave it out.", "The hull is built from a list of measured and predicted phases of these elements, in the same method. Most of those were relaxed by a learned potential and then loosely by DFT, which in a few left the potential's cell as it was.", "In our tests the cohesive energies of 22 transition metals missed by 0.4 eV per atom on average, and a compound carries its elements' errors in proportion.", "The states at the Fermi level are averaged over about 0.1 eV.", "A label such as Hf1 counts that element's sites, in the structure's order.", "Our list of phases has no other structure of this formula, so none was compared."], "structure": {"cell": {"a": 7.279, "c": 3.57}, "sites": [["Hf", "3f", 0.2379, 0, 0], ["Hf", "3g", 0.597, 0, 0.5], ["Ge", "2c", "1/3", "2/3", 0], ["B", "1b", 0, 0, 0.5]], "relaxed_in": "r²SCAN", "before_relaxation": {"source": "a guess, made by putting other elements into another crystal's structure, and relaxing or resizing it with learned potentials", "space_group": "P-62m", "cell": {"a": 7.269, "c": 3.57}, "sites": [["Hf", "3f", 0.2393, 0, 0], ["Hf", "3g", 0.5969, 0, 0.5], ["Ge", "2c", "1/3", "2/3", 0], ["B", "1b", 0, 0, 0.5]]}}, "values": {"formation_energy_eV_per_atom": -0.632, "energy_above_hull_meV_per_atom": 24, "cohesive_energy_eV_per_atom": 6.42, "band_gap_eV": 0.0, "states_at_fermi_level_per_eV_per_atom": 0.41, "unenhanced_sommerfeld_coefficient_mJ_per_K2_per_mol_of_atoms": 0.96, "density_g_per_cm3": 12.44, "volume_Å3_per_atom": 18.2, "magnetic_order": "none", "formation_energy_with_spin_orbit_eV_per_atom": -0.635, "band_gap_with_spin_orbit_eV": 0.0, "states_at_fermi_level_with_spin_orbit_per_eV_per_atom": 0.42, "dimensions_of_bonding": 3, "is_polar": false, "nearest_neighbours_Å": {"Hf–B": 2.49, "Hf–Ge": 2.84}, "neighbours": {"Hf1": "2 B at 2.49 Å (92° apart), 2 Ge at 2.84 Å and 10 Hf (8 at 3.00 to 3.17 and 2 at 3.57 Å)", "Hf2": "4 Ge at 2.85 Å, 1 B at 2.93 Å and 8 Hf (4 at 3.12, 2 at 3.17 and 2 at 3.57 Å)", "Ge": "9 Hf (3 at 2.84 and 6 at 2.85 Å)", "B": "9 Hf (6 at 2.49 and 3 at 2.93 Å)"}, "shortest_distances_of_other_pairs_Å": {"Ge–Ge": 3.57}, "lowest_mixture_of_other_formulas": [{"formula": "Hf2Ge", "space_group": "I4/mcm", "share_of_atoms": 0.667, "formation_energy_eV_per_atom": -0.718, "structure_is_from": "the Materials Project"}, {"formula": "HfB2", "space_group": "P6/mmm", "share_of_atoms": 0.167, "formation_energy_eV_per_atom": -1.07, "structure_is_from": "the Materials Project"}, {"formula": "Hf", "share_of_atoms": 0.167}], "energy_above_that_mixture_meV_per_atom": 24}, "notes_on_the_results": {"notes": ["The formation energy is relative to hcp Hf, diamond Ge and α-rhombohedral B.", "The relaxed crystal is itself among the listed phases, one built by analogy with a form of Ti₆Ge₂B.", "No lower state came from starting with parallel or opposed spins."]}, "run_times": {"relaxation_and_ground_state": ["The learned potential PET-MAD, first guess at the structure, which DFT may not use (9 atoms): 11 s on 4 vCPUs (AMD EPYC).", "r²SCAN single point, 9 runs: from 22 s (9 atoms, 250 k-points, light settings) to 95 s (18 atoms, 5×5×5 k-mesh, spin-polarised, light settings) on 4 vCPUs (Intel Xeon), summing to 7.0 min.", "r²SCAN single point, 3 runs (18 atoms, 180 k-points, spin-polarised, light settings): 23 to 31 s each on 16 vCPUs (AMD EPYC), summing to 78 s.", "r²SCAN relaxation (9 atoms, 275 k-points, 6 steps): 45 s on 4 vCPUs (Intel Xeon).", "r²SCAN relaxation (9 atoms, 686 k-points, 4 steps): 10 s on 16 vCPUs (AMD EPYC).", "r²SCAN single point with band energies (9 atoms, 396 k-points, bands at 132 k-points): 7 s on 16 vCPUs (AMD EPYC).", "r²SCAN single point with density of states (9 atoms, 128 k-points, 1,024-point k-mesh for the density of states): 32 s on 4 vCPUs (Intel Xeon).", "r²SCAN+SOC single point with density of states (9 atoms, 128 k-points, 1,024-point k-mesh for the density of states): 17 s on 16 vCPUs (AMD EPYC).", "Together these used 64 vCPU-minutes."]}}